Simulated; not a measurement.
{"formula": "CaMn4S8", "space_group": "R-3m", "property": "Bader charges", "method": {"name": "r²SCAN, with Bader's analysis of the density", "program": "our DFT code", "known_error": "In our tests on over 100 crystals, our DFT code's and VASP's mean charges of an element differed by 0.01 e in the median, and by about 0.3 e at most, in perchlorates, where our DFT code's match a calculation with all the electrons."}, "notes": ["Sites are numbered by element in the order of the structure's list, and are given only where an element's atoms differ by 0.05 e or more.", "A Bader charge is not an oxidation state: in a salt it's usually smaller, and in an alloy it also counts how the atoms share the space.", "Our own script averages the atoms' charges, and gives any maximum of the density on a bond between two like atoms of a non-metal or metalloid to those atoms.", "Electrons between the atoms, as in an electride, count as an atom's unless the density has a maximum there.", "The remaining notes are on the crystal's structure and ground state.", "Without a U, r²SCAN can turn an insulating sulfide or selenide with moments into a metal, as r²SCAN did GaV₄S₈ in our tests, though most such metals had no gap in HSE06 either.", "r²SCAN can give a metal moments that are too large, or that the real one lacks, and can choose the wrong order."], "caution": "The crystal's structure or ground state is in some doubt; see the notes after the results.", "values": {"mean_charges_e": {"Ca": 1.46, "Mn": 1.34, "S": -0.85}, "charges_of_unlike_sites_e": {"S1": -0.7, "S2": -0.9}, "mean_basin_volumes_Å3": {"Ca": 11.9, "Mn": 9.9, "S": 26.7}}, "structure": {"cell": {"a": 7.157, "c": 17.964}, "sites": [["Ca", "3a", 0, 0, 0], ["Mn", "3b", 0, 0, 0.5], ["Mn", "9e", 0.5, 0, 0], ["S", "6c", 0, 0, 0.2634], ["S", "18h", 0.1495, 0.8505, 0.5912]], "relaxed_in": "r²SCAN", "starting_structure": "a calculated one from the Materials Project"}, "ground_state": {"method": "r²SCAN", "program": "our DFT code", "energy_above_hull_meV_per_atom": 98, "magnetic_order": "ferrimagnetic"}, "notes_on_the_results": {"notes": ["The remaining notes are on the crystal's structure and ground state.", "Another structure of this formula, one from the Materials Project in space group R-3m too but with its atoms arranged differently, lies 55 meV per atom below the crystal.", "The Mn ions lie on a symmetry axis and, by a rough count from the net moment, may have their d level partly filled, and no run started from a Jahn–Teller distortion that alternates from ion to ion. So r²SCAN could have missed a gap that needs such a distortion, or an order of the orbitals or charges."]}, "run_times": {"this_property": ["Our DFT code, r²SCAN single point with Bader charges (13 atoms, 7×7×7 k-mesh, spin-polarised): 46 s on 16 vCPUs (Intel Xeon)."]}}